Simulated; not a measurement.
{"formula": "Zr5Sn3", "space_group": "P6_3/mcm", "property": "Mössbauer parameters", "of": {"nucleus": "119Sn"}, "method": {"name": "r²SCAN", "program": "dft", "known_error": "In our tests its isomer shifts missed 27 measured ones by 0.12 mm/s on average, and its splittings were typically a quarter off, and too large for tin(II)."}, "notes": ["The parameters are for atoms at rest. Velocities are for the γ ray of 23.87 keV. The splitting has the sign of eQVzz, for the excited level's tabulated quadrupole moment Q of −132 mb (Stone, IAEA, INDC(NDS)-0833, 2021).", "The isomer shift is against CaSnO₃ or SnO₂, from the density at the nucleus by a straight line that is fitted to the measured shifts of 27 sites. How well it ranks similar crystals hasn't been tested.", "Spin–orbit coupling is left out, which can move the gradients at and beside Sn. In our tests it moved some heavy elements' by next to nothing, and Bi's in Bi₂Se₃ by over half.", "Where the asymmetry is near 1, the signs and Vzz's axis say little."], "values": {"sites": {"Sn": {"isomer_shift_mm_per_s": 1.67, "quadrupole_splitting_mm_per_s": -0.99, "Vzz_1e21_V_per_m2": 10.8, "asymmetry": 0.83, "Vzz_axis": "along c"}}}, "structure": {"cell": {"a": 8.521, "c": 5.795}, "sites": [["Zr", "4d", "1/3", "2/3", 0], ["Zr", "6g", 0.2484, 0, 0.25], ["Sn", "6g", 0.6089, 0, 0.25]], "relaxed_in": "r²SCAN", "starting_structure": "a calculated one from the Materials Project"}, "ground_state": {"method": "r²SCAN", "program": "dft", "energy_above_hull_meV_per_atom": 0, "magnetic_order": "none"}, "notes_on_the_results": {"notes": ["By Löwdin's projections, Sn's valence shell holds 1.31 s and 3.19 p electrons, of which the p orbital along the axis of Vzz holds 1.00 electrons, and the two across it 1.09 each on average. These counts move charge from anions to cations, so they compare only between sites with like neighbours, and to about 0.03 electron. In our tests an imbalance of under 0.2 electron followed the gradient poorly. In a few test crystals an s electron was worth about +3.6 mm/s of shift, and a p electron −0.4."]}, "run_times": {"this_property": ["r²SCAN single point with electric field gradients (16 atoms, 704 k-points): 12 s on 16 vCPUs (AMD EPYC).", "r²SCAN single point with electric field gradients (16 atoms, 324 k-points): 22 s on 4 vCPUs (AMD EPYC).", "r²SCAN single point (16 atoms, 324 k-points): 40 s on 4 vCPUs (AMD EPYC).", "Together these used 7.3 vCPU-minutes."]}}